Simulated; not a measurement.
{"formula": "TaC", "space_group": "Fm-3m", "property": "dilute substitutional solute", "of": {"solute": "Al"}, "method": {"name": "r²SCAN supercell, relaxed in a fixed cell and corrected for its strain", "program": "dft", "known_error": "In pure non-magnetic metals, plain r²SCAN missed 22 measured heats of solution by 0.13 eV on average and up to 0.5, 32 changes of volume by 0.6 Å³ and up to 3.8, with transition metals' the worst, and 18 bindings with a vacancy by 0.07 eV and up to 0.2, and all three heats at saturation were 0.3 to 0.7 eV too high; no compound was checked."}, "notes": ["One atom of Al took the place of one of Ta or C in a supercell of 54 atoms that repeats every 9.5 Å, and the atoms were relaxed in the fixed cell. Each of two unlike sites was calculated.", "No site between the atoms was calculated. Each relaxation kept its starting symmetry, so a lower form with less would have been missed. Zero-point motion and the entropy of vibrations are left out.", "The values leave out spin–orbit coupling."], "values": {"replaces": "Ta", "heat_of_solution_from_its_element_eV": 0.1, "chemical_potential_of_the_replaced_atom_for_that_heat_from_its_element_eV": -1.38, "heat_of_solution_at_saturation_eV": 0.48, "change_of_volume_Å3_per_solute_atom": -2.8, "strongest_binding_with_a_neighbouring_vacancy_that_is_not_rare_at_that_chemical_potential_eV": -0.21, "that_vacancy_is_of": "C"}, "structure": {"cell": {"a": 4.462}, "sites": [["Ta", "4a", 0, 0, 0], ["C", "4b", 0.5, 0.5, 0.5]], "relaxed_in": "r²SCAN", "starting_structure": "a measured one from the Crystallography Open Database"}, "ground_state": {"method": "r²SCAN", "program": "dft", "energy_above_hull_meV_per_atom": 0, "magnetic_order": "none"}, "notes_on_the_results": {"notes": ["Its heat of solution on Ta is 0.10 eV, counted from fcc Al (space group Fm-3m). That is for the growth of the host that favours the solute most, with a chemical potential, counted from the element at 0 K, of −1.38 eV for Ta, in equilibrium with elemental C. It would be 5.50 eV on C, in the growth that favours each. So those differences aren't site preferences. In a growth in which the host is poorest in Ta, the Al prefers the site of Ta to that of C by 5.75 eV. In a growth in which the host is poorest in C, the Al prefers the site of Ta to that of C by 5.04 eV. At saturation the heat on Ta is 0.48 eV, with chemical potentials, counted from the elements at 0 K, of −0.39 eV for Al and −1.38 eV for Ta, in equilibrium with elemental C and solid Al₄C₃ from the Materials Project. The higher that is, the less dissolves.", "Relaxing moves the nearest atoms: 6 C by 0.05 Å inwards on average. By the cell's stress and the host's bulk modulus, each atom of Al would shrink the crystal by 2.8 Å³, or 25% of a mean atom's volume. No moment was put on the solute.", "Its binding energy with a vacancy of C at 2.23 Å is −0.21 eV, so they repel. There the Al, which is on Ta, moves 0.09 Å away from the empty site. With other neighbours it is −0.48 eV for Ta at 3.16 Å. Each is counted from the solute and the vacancy in cells of their own, with every cell corrected for its strain. A lone vacancy takes 0.65 eV on C and 1.86 eV on Ta, in the growth for which the heat of solution is given. A kind that takes over 0.3 eV more than the cheapest is rare, and its binding doesn't count."]}, "run_times": {"this_property": ["Choice of a supercell: 5 s on 16 vCPUs (Intel Xeon).", "r²SCAN single point, 3 runs (2 atoms, 18×18×18 k-mesh): 5 to 10 s each on 4 vCPUs (Intel Xeon), summing to 22 s.", "r²SCAN single point, 15 runs: from 12 s (53 atoms, 3×3×3 k-mesh, spin-polarised) to 99 s (54 atoms, 6×6×6 k-mesh) on 16 vCPUs, summing to 7.9 min.", "r²SCAN relaxation in a fixed cell, 12 runs (3×3×3 k-mesh): from 7 s (54 atoms, 5 steps) to 48 s (53 atoms, 8 steps) on 16 vCPUs, summing to 4.0 min.", "Together these used 3.2 vCPU-hours.", "Its runs, timed or not, include those on the perfect crystal, but not any shared ones behind its elements' energies and its competing phases."]}}